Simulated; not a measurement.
{"formula": "Tl4CaU3O12", "space_group": "Im-3m", "property": "spin–orbit splittings at the band edges", "method": {"name": "r²SCAN with spin–orbit coupling", "program": "dft", "known_error": "In our tests on 11 semiconductors with no atom heavier than tellurium, r²SCAN's split-off energies were typically 5% under the measured ones (in Carrier and Wei, arXiv:cond-mat/0403409), while its gaps are usually too narrow, and its spin splittings have had only one test against measurement (Sakano et al., arXiv:1205.3005)."}, "notes": ["The bands, and so the gap, were made self-consistent with spin–orbit coupling, with no atom moved.", "The crystal has an inversion, which with time reversal keeps every level twofold, so no band's spins are split.", "The remaining notes are on the crystal's structure and ground state.", "Where empty 5f levels set the gap, that in r²SCAN can be far narrower than a hybrid functional's, and we haven't tested it against measurement.", "With spin–orbit coupling a gap in r²SCAN is usually too narrow, so it needn't be nearer the real one than the gap without."], "values": {"r²SCAN_gap_without_the_coupling_eV": 1.83, "r²SCAN_gap_with_the_coupling_eV": 1.48, "valence_top_at": "H", "conduction_bottom_at": "Γ", "valence_split_off_energy_eV": 0.11, "valence_spin_splitting_meV": 0, "valence_spin_splitting_coefficient_α_eV_Å": 0, "conduction_spin_splitting_meV": 0, "conduction_spin_splitting_coefficient_α_eV_Å": 0}, "structure": {"cell": {"a": 8.67}, "sites": [["Tl", "8c", 0.25, 0.25, 0.25], ["Ca", "2a", 0, 0, 0], ["U", "6b", 0, 0.5, 0.5], ["O", "12d", 0.25, 0, 0.5], ["O", "12e", 0.2751, 0, 0]], "relaxed_in": "r²SCAN", "starting_structure": "a calculated one from the Alexandria database"}, "ground_state": {"method": "r²SCAN", "program": "dft", "energy_above_hull_meV_per_atom": 7, "magnetic_order": "none"}, "notes_on_the_results": {"notes": ["Without the coupling, the valence edge at H is a threefold level. With it, the edge there is twofold, counting spins, and a fourfold level lies 105 meV lower, which is the split-off energy. The coupling has the reverse of its sign in p orbitals, so papers often give this energy a minus sign.", "Without the coupling, the conduction edge isn't a threefold level that lies clear of the other bands, so it gets no split-off energy."]}, "run_times": {"this_property": ["r²SCAN+SOC single point with band energies (20 atoms, 3×3×3 k-mesh, with a search for the band edges over many further k-points): 16 s on 16 vCPUs (Intel Xeon)."]}}